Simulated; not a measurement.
{"title": "On NiCl₂(10-14) with one added NiCl₂ unit, one Ni atom takes 1 DME", "sort": "ligand addition", "process": "A model of a step in thermal atomic layer etching. Materials and reagents are varied systematically, so this pair needn't be a known or workable etch.", "surface": "NiCl₂(10-14) with one added NiCl₂ unit. The reacting atom is the added Ni. As prepared it has 4 Cl as neighbours, of which 1 Cl is terminal. But the starting surface here is a rebuilt form that a search found, 0.07 eV below the prepared one in r²SCAN+rVV10, in which the Ni atom has moved 2.9 Å and has 4 Cl as neighbours.", "notation": "Each energy is that of its equation's right side less the left, so it's negative where energy is released. What isn't in square brackets is a gas. DME is 1,2-dimethoxyethane.", "series": [{"series": "On chlorides, heavier halides and chlorinated surfaces, a metal atom takes 1 DME", "what_changes": "the surface", "here": "NiCl₂(10-14) with one added NiCl₂ unit"}, {"series": "On NiCl₂(10-14) with one added NiCl₂ unit, one Ni atom takes 1 of a neutral base", "what_changes": "the ligand", "here": "DME"}], "method": {"slab": "The slab was cut from the crystal, at r²SCAN+rVV10's lattice, as a stoichiometric and nonpolar one whose ending the learned potential PET-MAD chose. Both its sides were relaxed in r²SCAN+rVV10 before its lowest atoms were held. One formula unit was then put on top, in the lowest place that the potential found, as a model of a rough surface. Its ions start in high spin, all parallel. The searches for lower electronic states keep that order, and no Hubbard U is used. For this record DFT relaxed all but the 18 held atoms of the slab's 75 (Ni₂₅Cl₅₀), in a periodic cell of 12.48 by 12.48 Å at 112° (1.44 nm²) that is 30 Å high.", "dft": "Plane-wave PAW DFT in our DFT code, with a cutoff of 570 eV (around which the plane waves fade out), the Γ point alone, Gaussian smearing of 0.02 eV and a dipole correction. Each gas is one molecule in a box, at the same cutoff. Structures were converged on r²SCAN+rVV10's own forces, to 0.03 eV/Å unless a doubt says otherwise, by our optimiser, in which a learned potential only chooses the next point. Each energy is then a single point with a search for lower electronic states, magnetic ones included. The values in HSE06-D3(BJ), rev-vdW-DF2, RPBE and ωB97M-V are such single points on r²SCAN+rVV10's structures, and not those methods' own minima or saddles. RPBE has no dispersion term, so can put a state that dispersion binds, as it does a large adsorbed molecule, far too high.", "search": "Each changed surface was searched with the potential PET-MAD-S 1.6, learned from r²SCAN without spin, with D3(BJ) added, in 432 to 480 relaxations from random starts, short hot dynamics, ligands placed anew and hops of anions. That potential was shown Mg in place of Ni, and Zn for the reacting atom. The lowest forms were then annealed and ranked again by a second learned potential, for further starts. Only forms in which every ligand is whole and bonded to the reacting atom, and no other metal atom has moved by over 1.6 Å, were counted. Those counts include a deeper search, from new starts and with more moves of anions, for the surface with 1 DME on its Ni atom and the surface without its Ni atom and 2 Cl. The vacancy was also searched without the limit on moves, which gained 0.1 eV at most. More starts were then made from these states' forms and their relatives' (with other ligands, or more or fewer, on this slab or a like one), and most were first relaxed and ranked with a second learned potential. Such a start led DFT to the given form of [the starting surface] and [the surface with 1 DME on its Ni atom]. This record's counts and times leave out that ranking, and the starts that weren't kept. Molecules' shapes and spins were searched with the learned potential OrbMol-v2. DFT relaxed the lowest one or few of each, and its own lowest is given. A lower form may exist.", "crystal": "The bulk crystal is NiCl₂ in the space group R-3m, relaxed in r²SCAN+rVV10, with a 7×7×7 mesh of k-points. It starts as a ferromagnet, and its largest moment in μB ends at 1.7 in HSE06-D3(BJ), 1.5 in RPBE, 1.4 in rev-vdW-DF2, 1.6 in r²SCAN+rVV10 and 1.7 in ωB97M-V."}, "known_errors": ["This sort of step hasn't been checked against measurements on surfaces.", "A search with twice the effort and another seed led DFT to a form of one of the changed surfaces over 0.1 eV lower in 11 of 46 repeated cases (by up to 1.33 eV). Those repeats were made without any deeper search. On halides, slabs with 1.5 to 2.1 times the atoms changed 12 cases' energies by 0.076 eV on average (2.1% of their mean size), and by at most 0.22. VASP, on the same structures and where it found the same total moments, changed 26 cases' energies by 0.035 eV on average (1.3% of their mean size), and by at most 0.18. A finer k-mesh changed 24 cases' energies by 0.007 eV on average (0.2% of their mean size), and by at most 0.08.", "With two or more ligands on the atom, one search alone can miss a far lower form. ", "Molecules and crystals passed our check of the changes between like cases, against measured or tabulated enthalpies, which include the vibrations that these energies lack. r²SCAN+rVV10's mean errors, with their shares of the enthalpies' mean size, were 0.17 eV (5%) for 19 sublimations of halides, 0.10 eV (9%) for 13 gaseous dimers and adducts, 0.31 eV (33%) for 9 gas reactions that each exchange two to four F for Cl (half of it from InF₃ alone) and 0.33 eV (35%) for 4 reactions that form gaseous acetylacetonates. In the first two groups its values mostly lie above the enthalpies. On r²SCAN+rVV10's structures the four shares were 4, 8, 50 and 52% in HSE06-D3(BJ); 11, 10, 39 and 46% in rev-vdW-DF2; 43, 42, 41 and 53% in RPBE; 4, 5, 35 and 24% in ωB97M-V.", "Energies are electronic ones, extrapolated to no smearing, with no zero-point, thermal or entropy terms and no spin–orbit coupling. They hold for this slab and coverage, and the slab's size wasn't varied for this case.", "These are differences between minima. No barrier was calculated, nor any decomposition of the ligands, and each gas is the one written molecule, though some would condense or form larger ones."], "values": [{"quantity": "energy to take up the last ligand", "definition": "[the starting surface] + DME → [the surface with 1 DME on its Ni atom]", "eV": {"r²SCAN+rVV10": -2.08, "HSE06-D3(BJ)": -1.98, "rev-vdW-DF2": -1.8, "ωB97M-V": -2.22}}, {"quantity": "energy for the atom to leave with its ligands", "definition": "[the surface with 1 DME on its Ni atom] → [the surface without its Ni atom and 2 Cl] + NiCl₂(DME)", "eV": {"r²SCAN+rVV10": 2.14, "HSE06-D3(BJ)": 2.07, "rev-vdW-DF2": 1.94, "RPBE": 0.4, "ωB97M-V": 2.19}, "agreement": "The 4 methods with dispersion agree on the sign, and span 0.25 eV, or 12% of r²SCAN+rVV10's value. RPBE, without dispersion, has the same sign as r²SCAN+rVV10."}, {"quantity": "energy for the atom to leave as its plain halide", "definition": "[the starting surface] → [the surface without its Ni atom and 2 Cl] + NiCl₂", "eV": {"r²SCAN+rVV10": 1.54, "HSE06-D3(BJ)": 1.44, "rev-vdW-DF2": 1.03, "ωB97M-V": 1.49}}, {"quantity": "energy of the whole removal from this site", "definition": "[the starting surface] + DME → [the surface without its Ni atom and 2 Cl] + NiCl₂(DME)", "eV": {"r²SCAN+rVV10": 0.07, "HSE06-D3(BJ)": 0.08, "rev-vdW-DF2": 0.14, "ωB97M-V": -0.03}}, {"quantity": "energy of the whole removal from the bulk crystal", "definition": "[one Ni atom's share of the bulk crystal] + DME → NiCl₂(DME)", "eV": {"r²SCAN+rVV10": 1.14, "HSE06-D3(BJ)": 1.2, "rev-vdW-DF2": 1.14, "RPBE": 0.54, "ωB97M-V": 1.09}, "agreement": "The 4 methods with dispersion agree on the sign, and span 0.11 eV, or 10% of r²SCAN+rVV10's value. RPBE, without dispersion, has the same sign as r²SCAN+rVV10."}], "notes": ["In rev-vdW-DF2 a slab has next to no gap where r²SCAN+rVV10 gives it one, so those values are less sure.", "HSE06-D3(BJ)'s values are less sure, since the program warned of the surface with 1 DME on its Ni atom (dispersion reference change).", "RPBE's values are less sure, since the program warned of the starting surface (lower energy magnetic state)."], "states": {"about": "All of these are r²SCAN+rVV10's, unless a key names another method. An atom's number is its place in the cell, and a bonded neighbour is any atom within about 1.3 times the sum of the covalent radii. Atoms' moments are Hirshfeld's. A slab's gap and edges are those of the whole thin slab at its k-points, surface states and underside included, so they aren't the material's own. Where a molecule has no bound empty level, its LUMO is a state of its box. The dipole is the whole cell's, and is positive where its positive end is on top. Numbers differ from state to state. Positions are those of the reacting atom, its ligands and their bonded neighbours, or of the atoms around a vacancy, with the vacuum along +z.", "each": [{"state": "the starting surface", "formula": "Ni₂₅Cl₅₀", "other_starts_relaxed_by_dft_lie_higher_by_eV": [0.07], "bonded_neighbours_Å": {"Ni73": "Cl74 2.17, Cl75 2.17, Cl66 2.31, Cl57 2.39"}, "bonds_that_tie_it_to_the_surface_Å": {"Ni73": [2.17, 2.17, 2.31, 2.39]}, "bader_charges_e": {"Ni73": 1.08}, "moments_muB": {"cell": 50.0, "Ni73": 1.66, "sizes on the other Ni": "1.59 to 1.62"}, "gap_eV": {"r²SCAN+rVV10": 1.29, "HSE06-D3(BJ)": 3.14}, "band_edges_from_the_vacuum_eV": {"r²SCAN+rVV10": {"highest_filled": -6.88, "lowest_empty": -5.59}, "HSE06-D3(BJ)": {"highest_filled": -7.68, "lowest_empty": -4.53}}, "dipole_e_Å": -0.1, "positions_Å": "Cl57 4.58 16.04 13.82; Cl66 2.78 13.38 14.08; Ni73 3.72 14.78 15.66; Cl74 5.49 13.60 16.13; Cl75 1.97 15.98 16.12"}, {"state": "the surface with 1 DME on its Ni atom", "formula": "Ni₂₅C₄H₁₀O₂Cl₅₀", "other_starts_relaxed_by_dft_lie_higher_by_eV": [0.41, 0.41, 0.59, 0.59], "bonded_neighbours_Å": {"Ni73": "O80 2.09, O76 2.09, Cl74 2.28, Cl75 2.28, Cl66 2.33"}, "bonds_that_tie_it_to_the_surface_Å": {"Ni73": [2.28, 2.28, 2.33]}, "ligands'_bonds_to_metal_atoms_Å": ["DME: O76–Ni73 2.09, O80–Ni73 2.09"], "rise_from_its_starting_place_Å": 0.5, "bader_charges_e": {"Ni73": 1.19, "O76": -1.13, "O80": -1.12, "sum over the ligands": 0.12}, "moments_muB": {"cell": 50.0, "Ni73": 1.65, "sizes on the other Ni": "1.59 to 1.62"}, "gap_eV": {"r²SCAN+rVV10": 1.58, "HSE06-D3(BJ)": 3.46}, "band_edges_from_the_vacuum_eV": {"r²SCAN+rVV10": {"highest_filled": -5.73, "lowest_empty": -4.14}, "HSE06-D3(BJ)": {"highest_filled": -6.53, "lowest_empty": -3.07}}, "dipole_e_Å": 0.82, "positions_Å": "Cl66 2.64 13.27 13.86; Ni73 2.79 13.51 16.17; Cl74 5.06 13.74 16.10; Cl75 2.34 15.74 16.09; O76 2.87 11.45 16.48; C77 4.00 10.60 16.75; C78 1.65 10.85 16.90; C79 0.53 11.78 16.53; O80 0.92 13.09 16.99; C81 -0.22 13.97 17.07; H82 3.93 9.71 16.13; H83 4.02 10.34 17.81; H84 4.89 11.16 16.47; H85 1.52 9.88 16.40; H86 1.68 10.69 17.99; H87 0.37 11.82 15.45; H88 -0.39 11.47 17.03; H89 0.16 14.95 17.35; H90 -0.72 14.03 16.10; H91 -0.89 13.58 17.83"}, {"state": "DME", "formula": "C₄H₁₀O₂", "bader_charges_e": {"O5": -1.12}}, {"state": "the surface without its Ni atom and 2 Cl", "formula": "Ni₂₄Cl₄₈", "other_starts_relaxed_by_dft_lie_higher_by_eV": [0.0], "bonded_neighbours_Å": {"Cl57": "Ni16 2.41, Ni22 2.41, Ni23 2.41", "Cl65": "Ni22 2.30, Ni23 2.30", "Ni22": "Cl64 2.30, Cl65 2.30, Cl46 2.32, Cl55 2.41, Cl57 2.41", "Ni23": "Cl60 2.30, Cl65 2.30, Cl48 2.32, Cl72 2.41, Cl57 2.41", "Cl72": "Ni19 2.41, Ni23 2.41, Ni24 2.41", "Ni24": "Cl60 2.30, Cl61 2.30, Cl58 2.32, Cl72 2.41, Cl59 2.41", "Ni19": "Cl53 2.38, Cl50 2.39, Cl51 2.39, Cl58 2.39, Cl48 2.39, Cl72 2.41"}, "moments_muB": {"cell": 48.0, "sizes on the other Ni": "1.59 to 1.62"}, "gap_eV": {"r²SCAN+rVV10": 1.77, "HSE06-D3(BJ)": 3.66}, "dipole_e_Å": -0.01, "positions_Å": "Ni19 12.09 2.51 11.15; Ni22 6.80 3.92 13.48; Ni23 9.66 1.99 13.48; Ni24 12.52 0.06 13.48; Cl57 9.17 4.35 13.55; Cl65 7.41 1.73 13.86; Cl72 12.03 2.42 13.55"}, {"state": "NiCl₂(DME)", "formula": "NiC₄H₁₀O₂Cl₂", "other_starts_relaxed_by_dft_lie_higher_by_eV": [0.06, 0.7, 0.78], "bonded_neighbours_Å": {"Ni1": "O8 2.05, O4 2.05, Cl3 2.16, Cl2 2.16"}, "bader_charges_e": {"Ni1": 1.17, "Cl2": -0.67, "Cl3": -0.67, "O4": -1.11, "O8": -1.11}, "moments_muB": {"molecule": 2.0, "Ni1": 1.7}, "homo_lumo_gap_eV": {"r²SCAN+rVV10": 2.02, "HSE06-D3(BJ)": 4.09}, "positions_Å": "Ni1 8.88 8.11 9.07; Cl2 8.50 9.41 10.76; Cl3 8.78 6.12 8.22; O4 10.74 8.68 8.42; C5 11.79 7.72 8.48; C6 10.57 9.25 7.11; C7 9.37 10.16 7.19; O8 8.26 9.33 7.54; C9 7.05 10.07 7.74; H10 11.84 7.37 9.51; H11 11.57 6.88 7.82; H12 12.73 8.20 8.21; H13 10.40 8.44 6.39; H14 11.47 9.81 6.84; H15 9.52 10.92 7.96; H16 9.18 10.63 6.22; H17 7.17 10.78 8.56; H18 6.28 9.35 7.98; H19 6.80 10.58 6.80"}, {"state": "NiCl₂", "formula": "NiCl₂", "bonded_neighbours_Å": {"Ni1": "Cl3 2.04, Cl2 2.04"}, "bader_charges_e": {"Ni1": 0.99, "Cl3": -0.49}, "moments_muB": {"molecule": 2.0, "Ni1": 1.55}}]}, "run_times": ["r²SCAN+rVV10 relaxation in our DFT code, with the learned potential PET-MAD choosing the steps, 10 runs (72 to 91 atoms): 136 to 585 s each on 16 vCPUs (AMD EPYC, AMD EPYC 9755, Intel Xeon, Intel Xeon 6975P-C).", "r²SCAN+rVV10 single point in our DFT code, with a search for lower electronic states, 10 runs (72 to 91 atoms): 109 to 458 s each on 16 vCPUs (AMD EPYC, AMD EPYC 9755, Intel Xeon 6975P-C).", "search for low forms with the learned potential PET-MAD and D3(BJ), 6 runs (72 to 91 atoms): 688 to 1,742 s each on 16 vCPUs (AMD EPYC, Intel Xeon).", "search for low forms with the learned potential PET-MAD and D3(BJ) (75 atoms): 799 s on 32 vCPUs (AMD EPYC).", "rev-vdW-DF2 single point in our DFT code, with a search for lower electronic states, 3 runs (72 to 91 atoms): 93 to 314 s each on 16 vCPUs (AMD EPYC, AMD EPYC 9755).", "RPBE single point in our DFT code, with a search for lower electronic states, 3 runs (72 to 91 atoms): 63 to 121 s each on 16 vCPUs (AMD EPYC, AMD EPYC 9755).", "HSE06-D3(BJ) single point in our DFT code, with a search for lower electronic states, 2 runs (75 to 91 atoms): 23 to 26 s each on one H100.", "ωB97M-V single point in our DFT code, with a search for lower electronic states, 2 runs (75 to 91 atoms): 62 to 65 s each on one H100.", "anneals by molecular dynamics, and relaxations with a learned potential, and not DFT, 3 runs (72 to 91 atoms): 84 to 115 s each on one shared H100.", "search for a molecule's low forms with the learned potential OrbMol-v2, 3 runs (3 to 19 atoms): 17 to 53 s each on 8 vCPUs (AMD EPYC, Intel Xeon).", "r²SCAN+rVV10 relaxation of a molecule in our DFT code, with the learned potential OrbMol-v2 choosing the steps, 6 runs (3 to 19 atoms): 22 to 131 s each on 16 vCPUs (AMD EPYC).", "r²SCAN+rVV10 single point of a molecule in our DFT code, with a search for lower electronic states, 2 runs (3 to 16 atoms): 47 to 88 s each on 8 vCPUs (AMD EPYC).", "rev-vdW-DF2 single point of a molecule in our DFT code, with a search for lower electronic states, 2 runs (3 to 16 atoms): 30 to 54 s each on 8 vCPUs (AMD EPYC).", "RPBE single point of a molecule in our DFT code, with a search for lower electronic states, 2 runs (3 to 16 atoms): 15 to 25 s each on 8 vCPUs (AMD EPYC).", "HSE06-D3(BJ) single point of a molecule in our DFT code, with a search for lower electronic states, 3 runs (3 to 19 atoms): 13 to 19 s each on one H200.", "ωB97M-V single point of a molecule in our DFT code, with a search for lower electronic states, 3 runs (3 to 19 atoms): 20 to 24 s each on one H200.", "HSE06-D3(BJ) single point in our DFT code, with a search for lower electronic states (72 atoms): 20 s on one H200.", "ωB97M-V single point in our DFT code, with a search for lower electronic states (72 atoms): 67 s on one H200.", "r²SCAN+rVV10 single point of a molecule in our DFT code, with a search for lower electronic states, 4 runs (19 atoms): 65 to 179 s each on 16 vCPUs (AMD EPYC).", "rev-vdW-DF2 single point of a molecule in our DFT code, with a search for lower electronic states (19 atoms): 39 s on 16 vCPUs (AMD EPYC).", "RPBE single point of a molecule in our DFT code, with a search for lower electronic states (19 atoms): 26 s on 16 vCPUs (AMD EPYC).", "r²SCAN+rVV10 single point of the bulk crystal in our DFT code, with a search for lower electronic states (3 atoms): 4 s on 16 vCPUs (AMD EPYC).", "rev-vdW-DF2 single point of the bulk crystal in our DFT code, with a search for lower electronic states (3 atoms): 5 s on 16 vCPUs (AMD EPYC).", "RPBE single point of the bulk crystal in our DFT code, with a search for lower electronic states (3 atoms): 4 s on 16 vCPUs (AMD EPYC).", "HSE06-D3(BJ) single point of the bulk crystal in our DFT code, with a search for lower electronic states (3 atoms): 46 s on 16 vCPUs (AMD EPYC).", "ωB97M-V single point of the bulk crystal in our DFT code, with a search for lower electronic states (3 atoms): 14 s on one H200."]}